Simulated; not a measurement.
{"formula": "CsTl2CaCl5", "space_group": "Immm", "property": "relaxed structure and formation energy", "method": {"name": "r²SCAN+rVV10", "program": "our DFT code"}, "notes": ["A learned potential took the relaxation's first steps, and DFT finished it. No distortion of lower symmetry was looked for, except any that an order of spins or orbitals brings, so the crystal may be unstable against one.", "The values with spin–orbit coupling rest on a further run, with no atom moved. All the others leave it out. In our tests on six compounds, our DFT code and VASP differed by 0.01 eV per atom on average in the coupling's effect on the formation energy.", "The hull is built from a list of measured and predicted phases of these elements, in the same method. Most of those were relaxed by a learned potential and then loosely by DFT, which in a few left the potential's cell as it was.", "Without spin–orbit coupling, which lowers free atoms of Tl, Pb, Bi and Po, the cohesive energy is too high.", "A label such as Cl1 counts that element's sites, in the structure's order.", "The formation energy is relative to bcc Cs, hcp Tl, fcc Ca and Cl₂ molecules.", "Our list of phases has no other structure of this formula, so none was compared.", "Without spin–orbit coupling, the gap in r²SCAN+rVV10 of a halide of Tl or Pb is typically about 10% too narrow.", "With spin–orbit coupling a gap in r²SCAN+rVV10 is usually too narrow, so it needn't be nearer the real one than the gap without."], "values": {"formation_energy_eV_per_atom": -1.98, "energy_above_hull_meV_per_atom": 55, "cohesive_energy_eV_per_atom": 3.56, "band_gap_eV": 4.37, "gap_is_direct": true, "least_direct_gap_eV": 4.37, "density_g_per_cm3": 4.24, "volume_Å3_per_atom": 32.99, "magnetic_order": "none", "formation_energy_with_spin_orbit_eV_per_atom": -1.939, "band_gap_with_spin_orbit_eV": 4.01, "least_direct_gap_with_spin_orbit_eV": 4.01, "dimensions_of_bonding": 3, "is_polar": false, "nearest_neighbours_Å": {"Ca–Cl": 2.6, "Tl–Cl": 3.09, "Cs–Cl": 3.75}, "neighbours": {"Cs": "10 Cl (2 at 3.75 and 8 at 3.77 Å)", "Tl": "7 Cl (2 at 3.09, 1 at 3.20 and 4 at 3.43 Å)", "Ca": "6 Cl (2 at 2.60 and 4 at 2.71 Å) [CaCl₆ octahedron, angles 87 to 93°]", "Cl1": "2 Ca at 2.60 Å (180° apart), 2 Tl at 3.20 Å and 2 Cs at 3.75 Å", "Cl2": "1 Ca at 2.71 Å, 3 Tl (1 at 3.09 and 2 at 3.43 Å) and 2 Cs at 3.77 Å"}, "lowest_mixture_of_other_formulas": [{"formula": "CsCaCl3", "space_group": "Pm-3m", "share_of_atoms": 0.556, "formation_energy_eV_per_atom": -2.691, "structure_is_from": "the Materials Project"}, {"formula": "TlCl", "space_group": "Pm-3m", "share_of_atoms": 0.444, "formation_energy_eV_per_atom": -1.214, "structure_is_from": "the Materials Project"}], "energy_above_that_mixture_meV_per_atom": 55}, "structure": {"cell": {"a": 5.203, "b": 7.499, "c": 15.221}, "sites": [["Cs", "2a", 0, 0, 0], ["Tl", "4j", 0.5, 0, 0.2901], ["Ca", "2c", 0.5, 0.5, 0], ["Cl", "2d", 0.5, 0, 0.5], ["Cl", "8l", 0, 0.2482, 0.3704]], "relaxed_in": "r²SCAN+rVV10", "before_relaxation": {"source": "a calculated one from the Alexandria database", "space_group": "Immm", "cell": {"a": 5.312, "b": 7.744, "c": 15.404}, "sites": [["Cs", "2a", 0, 0, 0], ["Tl", "4j", 0.5, 0, 0.2881], ["Ca", "2c", 0.5, 0.5, 0], ["Cl", "2d", 0.5, 0, 0.5], ["Cl", "8l", 0, 0.2447, 0.371]]}}, "notes_on_the_results": {"notes": ["Through its 7 Cl, Tl shares faces with 2 Ca, edges with 6 Tl, and corners with 1 Tl and 2 Ca. Through its 6 Cl, Ca shares faces with 4 Tl, and corners with 4 Tl and 2 Ca (Ca–Cl–Ca 180°). That count leaves out Cs.", "No moments survive from a start with parallel spins.", "The band gap is direct, at the zone-boundary point k = (0, 0, 1). Here k is in the reciprocal axes of the conventional cell."], "on_the_method": {"known_error": "On compounds with a large volume per atom in our tests, it missed measured formation enthalpies by 0.06 eV per atom and volumes by 1.7% on average. Its competing phases and elements may have used any of our builds. Put on one zero, their energies agreed within 0.13 meV per atom in nine of ten, but about one magnetic run in fifty ended in another state."}}, "run_times": {"relaxation_and_ground_state": ["The learned potential PET-MAD, first guess at the structure, which DFT may not use (9 atoms): 13 s on 4 vCPUs (AMD EPYC).", "Our DFT code, r²SCAN+rVV10 single point, 2 runs (9 atoms): 8 s (24 k-points) and 16 s (45 k-points, spin-polarised) on 4 vCPUs (Intel Xeon).", "Our DFT code, r²SCAN+rVV10 relaxation (9 atoms, 45 k-points, 5 steps): 21 s on 4 vCPUs (Intel Xeon).", "Our DFT code, r²SCAN+rVV10 relaxation (9 atoms, 135 k-points, 2 steps): 5 s on 16 vCPUs (AMD EPYC).", "Our DFT code, r²SCAN+rVV10 single point with band energies (9 atoms, 45 k-points, bands at 61 k-points): 12 s on 16 vCPUs (Intel Xeon).", "Our DFT code, r²SCAN+rVV10 single point with band energies (9 atoms, 45 k-points, bands at 4 k-points): 8 s on 4 vCPUs (Intel Xeon).", "Our DFT code, r²SCAN+rVV10+SOC single point with band energies, 2 runs (9 atoms, 24 k-points): 10 s (bands at 9 k-points) and 19 s (with a search for the band edges over many further k-points) on 16 vCPUs (Intel Xeon).", "Together these used 17 vCPU-minutes."]}}